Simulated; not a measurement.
{"formula": "Ba7BiSb2O2", "space_group": "I4/mmm", "property": "orbital make-up of the electronic states", "method": {"name": "r²SCAN+rVV10, with Löwdin's projections of the states", "program": "our DFT code", "known_error": "In our tests on 61 crystals, our DFT code and VASP agreed within 0.05 eV on a centre and 1 point on a share nine times in ten, but another choice of orbitals often changes a share by 10 to 60% of itself, and typically moves a centre by 0.1 eV, or by 0.3 for an early metal's d and 0.7 for a metal's p."}, "notes": ["Our DFT code projects the states on free atoms' orbitals, made orthogonal by Löwdin's method, and our own script averages over energy, so counts and shares are approximate.", "A shell's centre is the mean energy of the middle 80% of its filled states, over all its element's atoms, and its marks are the means around their 10% and 90% points. Its count includes its share of the bonds, so a formally empty shell has one too.", "What a shell has below the lowest energy that is counted, as in the 2s bands of N, O and F, is left out, so its count can be short.", "Energies are from the Fermi level, and states are counted down to −12 eV, or −17 for Ba 5p, Bi 6s and Sb 5s. A shell may have gaps between its marks, so its centre is a mean and needn't be a level. Weight in a distant band can pull a mark far out, and the centre too.", "Densities of states are of both spins, and are converged to about 5%, except beside narrow peaks and in dips. Those at the Fermi level are averaged over about 0.1 eV, so beside a steep edge they take in its tail.", "The rest of the states lies in shells that aren't named, such as most elements' outer s, or in no orbital, as between the atoms. Most metals' empty p shells aren't projected on, so their neighbours' counts and shares take in part of that weight.", "The empty d shell of Ba is projected on for the shares, and not for the counts.", "The d shell of Ba is wide enough to take in part of the neighbours' states, so its weight at the Fermi level can be too high.", "These states are calculated without spin–orbit coupling, which would split Ba 5p, Bi 6p and Sb 5p."], "values": {"filled_shells": {"Ba 5p": {"electrons_per_atom": 5.9, "centre_eV": -14.79, "lower_mark_eV": -15.3, "upper_mark_eV": -14.2}, "Bi 6s": {"electrons_per_atom": 1.8, "centre_eV": -11.06, "lower_mark_eV": -11.2, "upper_mark_eV": -11.0}, "Bi 6p": {"electrons_per_atom": 4.8, "centre_eV": -2.65, "lower_mark_eV": -3.2, "upper_mark_eV": -2.0}, "Sb 5s": {"electrons_per_atom": 1.8, "centre_eV": -9.21, "lower_mark_eV": -9.3, "upper_mark_eV": -9.2}, "Sb 5p": {"electrons_per_atom": 4.8, "centre_eV": -2.41, "lower_mark_eV": -3.0, "upper_mark_eV": -2.0}, "O 2p": {"electrons_per_atom": 5.3, "centre_eV": -4.36, "lower_mark_eV": -4.9, "upper_mark_eV": -3.6}}, "states_at_the_fermi_level_per_eV_per_atom": 0.38, "mean_states_per_eV_per_atom_in_ranges_from_the_fermi_level": {"−1.5 to 0 eV": 0.056, "−0.3 to 0 eV": 0.24, "0 to 0.3 eV": 0.61, "0 to 1.5 eV": 0.96}, "shares_at_the_fermi_level_percent": {"Ba 5d": 90, "Sb 5p": 3, "Bi 6p": 1, "the rest": 5}, "states_at_the_fermi_level_per_eV_per_atom_of_its_element": {"Ba 5d": 0.58, "Bi 6s": 0.014, "Bi 6p": 0.062, "Sb 5s": 0.004, "Sb 5p": 0.066, "O 2p": 0.008}}, "structure": {"cell": {"a": 5.334, "c": 28.865}, "sites": [["Ba", "2a", 0, 0, 0], ["Ba", "4e", 0, 0, 0.2009], ["Ba", "8g", 0, 0.5, 0.0964], ["Bi", "2b", 0, 0, 0.5], ["Sb", "4e", 0, 0, 0.3212], ["O", "4e", 0, 0, 0.0946]], "relaxed_in": "r²SCAN+rVV10", "starting_structure": "a calculated one from the Alexandria database"}, "ground_state": {"method": "r²SCAN+rVV10", "program": "our DFT code", "energy_above_hull_meV_per_atom": 17, "magnetic_order": "none"}, "notes_on_the_results": {"notes": ["Within 1.5 eV of the Fermi level the density of states, per eV and atom and averaged over about 0.1 eV, is highest (1.24) at +0.90 eV. Unaveraged, it is under 0.002, as in a gap or a very light band, from about −1.53 to −0.73 eV.", "The remaining notes are on the crystal's structure and ground state.", "The ground state's Fermi level lies about 0.7 eV above a gap of about 0.8 eV, with 1 electron between them for every 12 atoms."]}, "run_times": {"this_property": ["Our DFT code, r²SCAN+rVV10 single point with density of states, 2 runs (12 atoms, 7×7×7 k-mesh, 13×13×13 k-mesh for the density of states): 56 to 57 s each on 16 vCPUs (AMD EPYC).", "Of these, the runs added for the analysis of the shells (methods run: r²SCAN+rVV10) used 15 vCPU-minutes.", "Of these, the runs added for the analysis of the Fermi level (methods run: r²SCAN+rVV10) used 15 vCPU-minutes.", "A calculation may also rest on runs that weren't added for it."]}}